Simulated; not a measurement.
{"formula": "SiAsSe", "space_group": "Pnna", "property": "shifts of the vibrations at Γ with pressure", "method": {"name": "harmonic modes at Γ, from force constants by displacements in r²SCAN+rVV10, in cells with 2% less and more volume, with the shape and atoms relaxed", "program": "The DFT code, with our own scripts for the modes and their slopes", "known_error": "In our tests on 14 insulators without moments, half of 62 measured slopes, all under 10 cm⁻¹ per GPa, were met within 0.4, and nine in ten within 1.1."}, "notes": ["A Grüneisen parameter is −d ln ν/d ln V, and a slope is that times the frequency over the bulk modulus, both at zero pressure and 0 K.", "Under 50 cm⁻¹ neither a Grüneisen parameter nor a slope counts as a value, since a small error in the forces can change them much.", "In our tests, two codes' Grüneisen parameters differed by up to 0.15 for lines above 170 cm⁻¹, and mostly by up to 0.4 for those from 90 to 150, and none under 90 was compared. For a line near 90 cm⁻¹ that pressure softens fast, they were −5.9 and −4.4.", "Polar modes are taken at their transverse frequencies.", "The remaining notes are on the crystal's structure and ground state.", "The gap in r²SCAN+rVV10 is typically 20 to 30% too narrow, by our tests."], "values": {"highest_mode_slope_cm-1_per_GPa": 4.4, "highest_mode_gruneisen_parameter": 0.21, "least_gruneisen_parameter_of_modes_from_50_cm-1": -0.1, "modes": [{"frequency_cm-1": 28, "symmetry": "B2g", "allowed_in": "Raman", "gruneisen_parameter": null, "slope_cm-1_per_GPa": null, "kinetic_energy_and_motion": "Se 54%, As 31%, Si 15%"}, {"frequency_cm-1": 34, "symmetry": "B3g", "allowed_in": "Raman", "gruneisen_parameter": null, "slope_cm-1_per_GPa": null, "kinetic_energy_and_motion": "As 44%, Se 40%, Si 16%"}, {"frequency_cm-1": 47, "symmetry": "B1g", "allowed_in": "Raman", "gruneisen_parameter": null, "slope_cm-1_per_GPa": null, "kinetic_energy_and_motion": "As 42%, Se 42%, Si 15%"}, {"frequency_cm-1": 49, "symmetry": "B2u", "allowed_in": "infrared", "gruneisen_parameter": null, "slope_cm-1_per_GPa": null, "kinetic_energy_and_motion": "Se 58%, As 36%"}, {"frequency_cm-1": 51, "symmetry": "B2g", "allowed_in": "Raman", "gruneisen_parameter": 1.6, "slope_cm-1_per_GPa": 3.4, "kinetic_energy_and_motion": "Se 47%, As 45%"}, {"frequency_cm-1": 64, "symmetry": "Ag", "allowed_in": "Raman", "gruneisen_parameter": 0.9, "slope_cm-1_per_GPa": 2.4, "kinetic_energy_and_motion": "Se 44%, As 42%"}, {"frequency_cm-1": 65, "symmetry": "Au", "allowed_in": "neither Raman nor infrared", "gruneisen_parameter": 0.9, "slope_cm-1_per_GPa": 2.6, "kinetic_energy_and_motion": "Se 43%, As 43%"}, {"frequency_cm-1": 72, "symmetry": "B1g", "allowed_in": "Raman", "gruneisen_parameter": 0.3, "slope_cm-1_per_GPa": 0.9, "kinetic_energy_and_motion": "Se 96%"}, {"frequency_cm-1": 74, "symmetry": "B1u", "allowed_in": "infrared", "gruneisen_parameter": 0.3, "slope_cm-1_per_GPa": 1.1, "kinetic_energy_and_motion": "Se 94%"}, {"frequency_cm-1": 79, "symmetry": "B2u", "allowed_in": "infrared", "gruneisen_parameter": 0.0, "slope_cm-1_per_GPa": 0.0, "kinetic_energy_and_motion": "Se 72%"}, {"frequency_cm-1": 89, "symmetry": "B2g", "allowed_in": "Raman", "gruneisen_parameter": 1.1, "slope_cm-1_per_GPa": 4.1, "kinetic_energy_and_motion": "Se 72%, As 16%"}, {"frequency_cm-1": 91, "symmetry": "Ag", "allowed_in": "Raman", "gruneisen_parameter": 0.1, "slope_cm-1_per_GPa": 0.3, "kinetic_energy_and_motion": "Se 89%"}, {"frequency_cm-1": 94, "symmetry": "B3u", "allowed_in": "infrared", "gruneisen_parameter": 0.0, "slope_cm-1_per_GPa": 0.1, "kinetic_energy_and_motion": "Se 85%"}, {"frequency_cm-1": 96, "symmetry": "B3g", "allowed_in": "Raman", "gruneisen_parameter": 0.1, "slope_cm-1_per_GPa": 0.5, "kinetic_energy_and_motion": "Se 83%"}, {"frequency_cm-1": 98, "symmetry": "Au", "allowed_in": "neither Raman nor infrared", "gruneisen_parameter": 0.7, "slope_cm-1_per_GPa": 3.0, "kinetic_energy_and_motion": "Se 89%"}, {"frequency_cm-1": 105, "symmetry": "B2u", "allowed_in": "infrared", "gruneisen_parameter": -0.1, "slope_cm-1_per_GPa": -0.3, "kinetic_energy_and_motion": "As 72%, Se 18%"}, {"frequency_cm-1": 108, "symmetry": "B2g", "allowed_in": "Raman", "gruneisen_parameter": 0.1, "slope_cm-1_per_GPa": 0.7, "kinetic_energy_and_motion": "As 69%, Se 20%"}, {"frequency_cm-1": 118, "symmetry": "B1g", "allowed_in": "Raman", "gruneisen_parameter": 0.2, "slope_cm-1_per_GPa": 1.0, "kinetic_energy_and_motion": "Se 56%, As 23%, Si 22%"}, {"frequency_cm-1": 118, "symmetry": "B1u", "allowed_in": "infrared", "gruneisen_parameter": 0.3, "slope_cm-1_per_GPa": 1.3, "kinetic_energy_and_motion": "Se 55%, As 24%, Si 22%"}, {"frequency_cm-1": 119, "symmetry": "B3u", "allowed_in": "infrared", "gruneisen_parameter": 0.0, "slope_cm-1_per_GPa": -0.1, "kinetic_energy_and_motion": "As 79%"}, {"frequency_cm-1": 120, "symmetry": "B3g", "allowed_in": "Raman", "gruneisen_parameter": 0.0, "slope_cm-1_per_GPa": 0.2, "kinetic_energy_and_motion": "As 76%, Se 17%"}, {"frequency_cm-1": 136, "symmetry": "B3g", "allowed_in": "Raman", "gruneisen_parameter": 0.2, "slope_cm-1_per_GPa": 1.1, "kinetic_energy_and_motion": "As 46%, Se 39%, Si 15%"}, {"frequency_cm-1": 138, "symmetry": "B3u", "allowed_in": "infrared", "gruneisen_parameter": 0.4, "slope_cm-1_per_GPa": 2.1, "kinetic_energy_and_motion": "As 47%, Se 37%, Si 16%"}, {"frequency_cm-1": 143, "symmetry": "Au", "allowed_in": "neither Raman nor infrared", "gruneisen_parameter": 0.1, "slope_cm-1_per_GPa": 0.8, "kinetic_energy_and_motion": "Se 47%, As 35%, Si 17%"}, {"frequency_cm-1": 145, "symmetry": "Ag", "allowed_in": "Raman", "gruneisen_parameter": 0.3, "slope_cm-1_per_GPa": 1.9, "kinetic_energy_and_motion": "Se 49%, As 35%, Si 16%"}, {"frequency_cm-1": 152, "symmetry": "B2u", "allowed_in": "infrared", "gruneisen_parameter": 0.0, "slope_cm-1_per_GPa": 0.3, "kinetic_energy_and_motion": "Se 49%, As 40%"}, {"frequency_cm-1": 152, "symmetry": "B2g", "allowed_in": "Raman", "gruneisen_parameter": 0.1, "slope_cm-1_per_GPa": 0.5, "kinetic_energy_and_motion": "Se 53%, As 35%"}, {"frequency_cm-1": 158, "symmetry": "B1u", "allowed_in": "infrared", "gruneisen_parameter": -0.1, "slope_cm-1_per_GPa": -0.7, "kinetic_energy_and_motion": "As 55%, Se 30%, Si 15%"}, {"frequency_cm-1": 162, "symmetry": "B3u", "allowed_in": "infrared", "gruneisen_parameter": 0.0, "slope_cm-1_per_GPa": 0.2, "kinetic_energy_and_motion": "As 56%, Se 36%"}, {"frequency_cm-1": 164, "symmetry": "B1g", "allowed_in": "Raman", "gruneisen_parameter": 0.2, "slope_cm-1_per_GPa": 1.6, "kinetic_energy_and_motion": "As 56%, Se 29%"}, {"frequency_cm-1": 165, "symmetry": "B3g", "allowed_in": "Raman", "gruneisen_parameter": 0.1, "slope_cm-1_per_GPa": 0.9, "kinetic_energy_and_motion": "As 53%, Se 40%"}, {"frequency_cm-1": 167, "symmetry": "B2g", "allowed_in": "Raman", "gruneisen_parameter": -0.1, "slope_cm-1_per_GPa": -0.4, "kinetic_energy_and_motion": "As 71%, Se 19%"}, {"frequency_cm-1": 171, "symmetry": "B2u", "allowed_in": "infrared", "gruneisen_parameter": 0.13, "slope_cm-1_per_GPa": 1.0, "kinetic_energy_and_motion": "As 64%, Se 26%"}, {"frequency_cm-1": 198, "symmetry": "B1g", "allowed_in": "Raman", "gruneisen_parameter": 0.3, "slope_cm-1_per_GPa": 2.5, "kinetic_energy_and_motion": "As 57%, Se 42%"}, {"frequency_cm-1": 198, "symmetry": "B1u", "allowed_in": "infrared", "gruneisen_parameter": 0.38, "slope_cm-1_per_GPa": 3.3, "kinetic_energy_and_motion": "As 57%, Se 42%"}, {"frequency_cm-1": 199, "symmetry": "B3g", "allowed_in": "Raman", "gruneisen_parameter": 0.33, "slope_cm-1_per_GPa": 2.8, "kinetic_energy_and_motion": "Se 54%, As 45%"}, {"frequency_cm-1": 200, "symmetry": "B3u", "allowed_in": "infrared", "gruneisen_parameter": 0.33, "slope_cm-1_per_GPa": 2.8, "kinetic_energy_and_motion": "Se 58%, As 41%"}, {"frequency_cm-1": 204, "symmetry": "Au", "allowed_in": "neither Raman nor infrared", "gruneisen_parameter": 0.23, "slope_cm-1_per_GPa": 2.0, "kinetic_energy_and_motion": "As 53%, Se 46%"}, {"frequency_cm-1": 207, "symmetry": "Ag", "allowed_in": "Raman", "gruneisen_parameter": 0.43, "slope_cm-1_per_GPa": 3.8, "kinetic_energy_and_motion": "As 54%, Se 44%"}, {"frequency_cm-1": 224, "symmetry": "Au", "allowed_in": "neither Raman nor infrared", "gruneisen_parameter": 0.31, "slope_cm-1_per_GPa": 3.0, "kinetic_energy_and_motion": "As 66%, Se 34%"}, {"frequency_cm-1": 224, "symmetry": "Ag", "allowed_in": "Raman", "gruneisen_parameter": 0.34, "slope_cm-1_per_GPa": 3.3, "kinetic_energy_and_motion": "As 65%, Se 35%"}, {"frequency_cm-1": 227, "symmetry": "B1g", "allowed_in": "Raman", "gruneisen_parameter": 0.21, "slope_cm-1_per_GPa": 2.0, "kinetic_energy_and_motion": "As 94%"}, {"frequency_cm-1": 227, "symmetry": "B1u", "allowed_in": "infrared", "gruneisen_parameter": 0.22, "slope_cm-1_per_GPa": 2.1, "kinetic_energy_and_motion": "As 94%"}, {"frequency_cm-1": 232, "symmetry": "Ag", "allowed_in": "Raman", "gruneisen_parameter": 0.26, "slope_cm-1_per_GPa": 2.6, "kinetic_energy_and_motion": "As 82%, Se 18%"}, {"frequency_cm-1": 232, "symmetry": "Au", "allowed_in": "neither Raman nor infrared", "gruneisen_parameter": 0.3, "slope_cm-1_per_GPa": 3.0, "kinetic_energy_and_motion": "As 81%, Se 19%"}, {"frequency_cm-1": 345, "symmetry": "B2g", "allowed_in": "Raman", "gruneisen_parameter": 0.4, "slope_cm-1_per_GPa": 5.9, "kinetic_energy_and_motion": "Si 81%, As 18%; stretches Si–As"}, {"frequency_cm-1": 345, "symmetry": "B2u", "allowed_in": "infrared", "gruneisen_parameter": 0.4, "slope_cm-1_per_GPa": 5.8, "kinetic_energy_and_motion": "Si 80%, As 17%; stretches Si–As"}, {"frequency_cm-1": 348, "symmetry": "B3u", "allowed_in": "infrared", "gruneisen_parameter": 0.38, "slope_cm-1_per_GPa": 5.6, "kinetic_energy_and_motion": "Si 79%, As 20%; stretches Si–As"}, {"frequency_cm-1": 349, "symmetry": "B3g", "allowed_in": "Raman", "gruneisen_parameter": 0.4, "slope_cm-1_per_GPa": 6.0, "kinetic_energy_and_motion": "Si 79%, As 20%; stretches Si–As"}, {"frequency_cm-1": 363, "symmetry": "B2g", "allowed_in": "Raman", "gruneisen_parameter": 0.25, "slope_cm-1_per_GPa": 3.9, "kinetic_energy_and_motion": "Si 80%, Se 16%; stretches Si–Se"}, {"frequency_cm-1": 363, "symmetry": "B2u", "allowed_in": "infrared", "gruneisen_parameter": 0.25, "slope_cm-1_per_GPa": 3.9, "kinetic_energy_and_motion": "Si 82%; stretches Si–Se"}, {"frequency_cm-1": 366, "symmetry": "B3u", "allowed_in": "infrared", "gruneisen_parameter": 0.31, "slope_cm-1_per_GPa": 4.8, "kinetic_energy_and_motion": "Si 82%; stretches Si–Se"}, {"frequency_cm-1": 368, "symmetry": "B3g", "allowed_in": "Raman", "gruneisen_parameter": 0.33, "slope_cm-1_per_GPa": 5.3, "kinetic_energy_and_motion": "Si 81%; stretches Si–Se"}, {"frequency_cm-1": 385, "symmetry": "B1u", "allowed_in": "infrared", "gruneisen_parameter": 0.17, "slope_cm-1_per_GPa": 2.8, "kinetic_energy_and_motion": "Si 84%; stretches Si–Se"}, {"frequency_cm-1": 386, "symmetry": "Au", "allowed_in": "neither Raman nor infrared", "gruneisen_parameter": 0.27, "slope_cm-1_per_GPa": 4.5, "kinetic_energy_and_motion": "Si 80%; stretches Si–Se and Si–As"}, {"frequency_cm-1": 388, "symmetry": "Ag", "allowed_in": "Raman", "gruneisen_parameter": 0.28, "slope_cm-1_per_GPa": 4.7, "kinetic_energy_and_motion": "Si 80%; stretches Si–Se and Si–As"}, {"frequency_cm-1": 393, "symmetry": "B1g", "allowed_in": "Raman", "gruneisen_parameter": 0.21, "slope_cm-1_per_GPa": 3.5, "kinetic_energy_and_motion": "Si 85%; stretches Si–Se"}, {"frequency_cm-1": 400, "symmetry": "B2g", "allowed_in": "Raman", "gruneisen_parameter": 0.33, "slope_cm-1_per_GPa": 5.7, "kinetic_energy_and_motion": "Si 86%; stretches Si–As"}, {"frequency_cm-1": 400, "symmetry": "B1g", "allowed_in": "Raman", "gruneisen_parameter": 0.42, "slope_cm-1_per_GPa": 7.3, "kinetic_energy_and_motion": "Si 78%, As 16%; stretches Si–As"}, {"frequency_cm-1": 400, "symmetry": "B1u", "allowed_in": "infrared", "gruneisen_parameter": 0.43, "slope_cm-1_per_GPa": 7.3, "kinetic_energy_and_motion": "Si 78%, As 16%; stretches Si–As"}, {"frequency_cm-1": 401, "symmetry": "B2u", "allowed_in": "infrared", "gruneisen_parameter": 0.36, "slope_cm-1_per_GPa": 6.2, "kinetic_energy_and_motion": "Si 86%; stretches Si–As"}, {"frequency_cm-1": 425, "symmetry": "Au", "allowed_in": "neither Raman nor infrared", "gruneisen_parameter": 0.31, "slope_cm-1_per_GPa": 5.7, "kinetic_energy_and_motion": "Si 83%; stretches Si–Se and Si–As"}, {"frequency_cm-1": 426, "symmetry": "Ag", "allowed_in": "Raman", "gruneisen_parameter": 0.31, "slope_cm-1_per_GPa": 5.7, "kinetic_energy_and_motion": "Si 83%; stretches Si–Se and Si–As"}, {"frequency_cm-1": 429, "symmetry": "B3g", "allowed_in": "Raman", "gruneisen_parameter": 0.17, "slope_cm-1_per_GPa": 3.2, "kinetic_energy_and_motion": "Si 87%; stretches Si–Se"}, {"frequency_cm-1": 431, "symmetry": "B3u", "allowed_in": "infrared", "gruneisen_parameter": 0.16, "slope_cm-1_per_GPa": 2.9, "kinetic_energy_and_motion": "Si 87%; stretches Si–Se"}, {"frequency_cm-1": 443, "symmetry": "B2g", "allowed_in": "Raman", "gruneisen_parameter": 0.17, "slope_cm-1_per_GPa": 3.2, "kinetic_energy_and_motion": "Si 85%; stretches Si–Se"}, {"frequency_cm-1": 448, "symmetry": "B2u", "allowed_in": "infrared", "gruneisen_parameter": 0.18, "slope_cm-1_per_GPa": 3.4, "kinetic_energy_and_motion": "Si 86%; stretches Si–Se"}, {"frequency_cm-1": 492, "symmetry": "B1u", "allowed_in": "infrared", "gruneisen_parameter": 0.22, "slope_cm-1_per_GPa": 4.7, "kinetic_energy_and_motion": "Si 84%; stretches Si–Se and Si–As"}, {"frequency_cm-1": 495, "symmetry": "B1g", "allowed_in": "Raman", "gruneisen_parameter": 0.21, "slope_cm-1_per_GPa": 4.4, "kinetic_energy_and_motion": "Si 84%; stretches Si–Se and Si–As"}], "bulk_modulus_GPa": 23, "percent_change_of_axes_for_1_percent_of_volume": {"a": 0.08, "b": 0.15, "c": 0.77}}, "structure": {"cell": {"a": 4.948, "b": 9.898, "c": 12.035}, "sites": [["Si", "4c", 0.25, 0, 0.2348], ["Si", "4d", 0.702, 0.25, 0.25], ["As", "8e", 0.0729, 0.5889, 0.8642], ["Se", "8e", 0.0638, 0.6531, 0.3846]], "relaxed_in": "r²SCAN+rVV10", "starting_structure": "a guess, made by putting other elements into another crystal's structure, and relaxing or resizing it with learned potentials"}, "ground_state": {"method": "r²SCAN+rVV10", "program": "dft", "energy_above_hull_meV_per_atom": 0, "magnetic_order": "none"}, "notes_on_the_results": {"notes": ["A separate calculation of its harmonic spectrum, by frozen waves, found no imaginary mode at its own wavevectors."]}, "run_times": {"this_property": ["r²SCAN+rVV10 relaxation in a fixed cell, 6 runs (24 atoms, 72 k-points): from 15 s (1 step) to 46 s (5 steps) on 16 vCPUs (AMD EPYC), summing to 3.5 min.", "r²SCAN+rVV10 finite-difference Γ-point phonons with their ground state, 3 runs (24 atoms, 36 k-points): 2.6 to 7.4 min each on 16 vCPUs, summing to 15 min.", "Together these used 4.9 vCPU-hours."]}}